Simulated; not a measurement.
{"formula": "Mg3Rh2Ga4", "space_group": "C2/m", "property": "plasma frequency and Fermi velocity", "method": {"name": "r²SCAN", "program": "The DFT code and BoltzTraP2 26.3.1", "known_error": "In our tests on 28 metals, its plasma frequencies missed the measured ones by 13% in the median and were mostly too high, most of all in the magnets Fe and FeSn, at 1.7 and 2.6 times the measured."}, "notes": ["BoltzTraP2 interpolated the bands from 3340 irreducible k-points. The sums over the Fermi surface are at 300 K, without spin–orbit coupling. The plasma frequency is Drude's, unscreened. All electrons are taken to have one mean free path λ, which isn't calculated. Correlations that make electrons heavier are left out."], "structure": {"cell": {"a": 9.69, "b": 4.312, "c": 7.348, "beta": 106.2}, "sites": [["Mg", "2a", 0, 0, 0], ["Mg", "4i", 0.4583, 0, 0.6779], ["Rh", "4i", 0.2481, 0, 0.2645], ["Ga", "4i", 0.1471, 0, 0.5624], ["Ga", "4i", 0.3051, 0, 0.9414]], "relaxed_in": "r²SCAN", "starting_structure": "a calculated one from the Open Quantum Materials Database"}, "values": {"plasma_frequency_eV": 5.8, "rms_fermi_velocity_1e5_m_per_s": 7.83, "resistivity_times_mean_free_path_1e-16_ohm_m2": 12.0, "lowest_plasma_frequency_eV": 4.54, "highest_plasma_frequency_eV": 6.65, "resistivity_times_mean_free_path_along_best_axis_1e-16_ohm_m2": 9.19, "resistivity_times_mean_free_path_along_worst_axis_1e-16_ohm_m2": 18.5}, "ground_state": {"method": "r²SCAN", "program": "dft", "energy_above_hull_meV_per_atom": 27, "magnetic_order": "none"}, "notes_on_the_results": {"notes": ["The plasma frequency is 6.65 eV along b, 6.00 at 4° from c and 4.54 at 4° from the normal to the bc plane, with a root mean square of 5.80. On their own k-mesh, these sums have 0.34 states per eV and atom at the Fermi level.", "The resistivity times λ is 9.19 × 10⁻¹⁶ Ω m² along b, 11.4 at 2° from c and 18.5 at 2° from the normal to the bc plane, with a harmonic mean of 12.0."]}, "run_times": {"this_property": ["r²SCAN single point with band energies, 8 runs (9 atoms, 384 k-points): from 13 s (bands at 164 k-points) to 33 s (bands at 1,670 k-points) on 16 vCPUs (AMD EPYC), summing to 2.8 min.", "BoltzTraP2, band interpolation and Boltzmann transport, 3 runs (9 atoms, 5 bands): from 11 s (164 irreducible k-points) to 14 s (1,107 irreducible k-points) on 4 vCPUs (AMD EPYC), summing to 37 s.", "BoltzTraP2, band interpolation and Boltzmann transport (9 atoms, 5 bands, 3,340 irreducible k-points): 28 s on 32 vCPUs (AMD EPYC).", "Together these used 63 vCPU-minutes."]}}